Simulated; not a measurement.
{"material": "P-3m1 Ge₂Sb₂Te₅(0001) on Pnma GeSe(001)", "family": "junctions of semiconductors and insulators", "design": {"substrate": "GeSe", "film": "Ge2Sb2Te5", "fit": 1}, "method": "One abrupt interface between two stoichiometric slabs in vacuum, at 0 K, with the film strained to the substrate. Indices are on the axes of each space group's standard setting. Each crystal was relaxed beforehand in r²SCAN+rVV10 in VASP. The learned potential PET-MAD ranked its faces and endings, and with D3 chose the arrangement, and but for magnetic metals and some other magnets set the film's thinning and inner displacements and each slab's far face, which DFT holds as they are. r²SCAN+rVV10 in our DFT code (PAW, 480 eV, dipole correction) relaxed up to 6 Å on each side of the interface, and the same atoms of each slab alone, for up to three pairs of endings. The values are those of the pair with the highest work of separation less the cost of its two cuts, which is the potential's less what the bare slabs gain in DFT. Band edges are those of the unstrained bulk crystals in HSE06, plus any spin–orbit shift from r²SCAN in VASP, lined up by the atoms' potentials in each slab's middle, and followed to the interface along any field there.", "check_against_measurements": {"summary": "The valence offsets were compared with published measurements on 103 pairs, whatever face was measured, and the conduction offsets on 40, many of them derived from measured gaps. They were 0.91 and 0.93 eV off (root mean square). Half of the valence offsets were within 0.38 eV, but 19 missed by over 1 eV, and the worst by 3.9 eV. Sorted afterwards, those with a face that is said to be made neutral by a partly filled plane, or with a warning of a field, did no better than predicting no change, and those with a gap of over 6 eV were about 1.2 eV off. The work and the dipole are unchecked. About a fifth of the library was added after this comparison: most of its magnets, ordered alloys and semimetals, every crystal of over 24 atoms, and those with Pr, Nd or a noble gas.", "properties": {"valence offset": {"bar": "missed, with a mean error in a change of 0.92 eV, against a bar of 0.35 and 1.76 for predicting no change", "least_change_taken_as_resolved": "0.95 eV"}, "conduction offset": {"bar": "missed, with a mean error in a change of 0.70 eV, against a bar of 0.35 and 1.42 for predicting no change", "least_change_taken_as_resolved": "0.95 eV"}}}, "warnings": ["Spin–orbit coupling may close or invert Ge₂Sb₂Te₅'s gap, which these edges don't allow for, so they may be out by a few tenths of an eV.", "Ge₂Sb₂Te₅ is a small ordered cell, which stands for a crystal whose mixed atoms are usually disordered. Its gap and band edges may differ from a random one's by a few tenths of an eV.", "Nothing tests how far the two crystals would react in time, or whether this interface could be grown. Other faces, endings or oxygen contents can give very different values."], "caution": "Some of these results are doubtful; see the notes after them.", "substrate": {"formula": "GeSe", "space_group": "Pnma", "lattice_lengths_A": [10.904, 3.785, 4.571], "face": "(001)", "cells_in_the_ending": 1, "outer_planes_before_relaxing": "Ge, Se₂ at 1.8 Å, Ge at 2.3 Å", "on_the_relaxed_bare_face": "each element's outermost atom lies at a depth of 0.0 Å for Ge and 1.2 Å for Se", "hse06_gap_eV": 1.33, "r2scan_rvv10_gap_without_spin_orbit_coupling_eV": 1.04, "spin_orbit_coupling_included": true, "bare_ionisation_energy_eV": 4.86, "bare_electron_affinity_eV": 3.53}, "film": {"formula": "Ge2Sb2Te5", "space_group": "P-3m1", "lattice_lengths_A": [4.243, 4.243, 17.33], "face": "(0001)", "cells_in_the_ending": 1, "outer_planes_before_relaxing": "Te, Sb at 1.7 Å", "on_the_relaxed_bare_face": "each element's outermost atom lies at a depth of 0.0 Å for Te, 1.6 Å for Sb and 5.2 Å for Ge", "note": "The lattice lengths are the unstrained crystal's, and the bare levels the strained film's.", "hse06_gap_eV": 0.33, "r2scan_rvv10_gap_without_spin_orbit_coupling_eV": 0.37, "spin_orbit_coupling_included": true, "bare_ionisation_energy_eV": 4.79, "bare_electron_affinity_eV": 4.45}, "fit": "5 cells of Ge₂Sb₂Te₅(0001) on 2 of GeSe(001), with [1-100] along [010], in 82.6 Å² and 170 atoms; the film is strained by +3.0% and +2.8% in the plane and −2.8% along its normal", "values": {"valence_offset_eV": 0.02, "conduction_offset_eV": -0.98, "work_of_separation_J_per_m2": 0.26, "shortest_distance_across_A": 3.2, "interface_dipole_eV": -0.05, "alignment": "between types I and II, as the two valence edges are nearly level"}, "standard_errors": {}, "definitions": {"valence_offset_eV": "The film's valence edge less the substrate's.", "conduction_offset_eV": "The film's conduction edge less the substrate's.", "work_of_separation_J_per_m2": "The energy to part the interface into two relaxed slabs, with the film still strained.", "shortest_distance_across_A": "The shortest distance between an atom of the substrate and one of the film.", "interface_dipole_eV": "How far joining raises the film's levels against the substrate's, from where a common vacuum level puts them."}, "search": ["the learned potential PET-MAD, with D3's dispersion, relaxed 32 placings, and has a work of separation of 0.26 J/m² for this one", "GeSe ends, before relaxing and in one cell of its face, in Ge, Se₂ at 1.8 Å, Ge at 2.3 Å", "Ge₂Sb₂Te₅ ends, before relaxing and in one cell of its face, in Te, Sb at 1.7 Å"], "other_endings": [], "bonding": "shortest distance across 3.20 Å (Te–Ge, the film's atom first); contacts within 1.17 times their covalent radii and 0.7 Å of both atoms' shortest: none", "structure": {"cell_A": [[-7.571, 0.0, 0.0], [-3.785, -10.904, 0.0], [0.0, 0.0, 71.68]], "symbols": "Ge Se Se Ge Ge Se Se Ge Ge Se Se Ge Ge Se Se Ge Ge Se Se Ge Ge Se Se Ge Ge Se Se Ge Ge Se Se Ge Ge Se Se Ge Ge Se Se Ge Ge Se Se Ge Ge Se Se Ge Ge Se Se Ge Ge Se Se Ge Ge Se Se Ge Ge Se Se Ge Ge Se Se Ge Ge Se Se Ge Ge Se Se Ge Ge Se Se Ge Te Sb Te Ge Te Ge Te Sb Te Te Sb Te Ge Te Ge Te Sb Te Te Sb Te Ge Te Ge Te Sb Te Te Sb Te Ge Te Ge Te Sb Te Te Sb Te Ge Te Ge Te Sb Te Te Sb Te Ge Te Ge Te Sb Te Te Sb Te Ge Te Ge Te Sb Te Te Sb Te Ge Te Ge Te Sb Te Te Sb Te Ge Te Ge Te Sb Te Te Sb Te Ge Te Ge Te Sb Te", "substrate_atoms": 80, "positions_from_the_learned_potential_A": [[-4.73, -10.39, 7.72], [-6.62, -9.37, 9.08], [-4.73, -1.71, 9.0], [-6.63, -6.8, 9.54], [-6.63, -1.33, 10.68], [-4.73, -7.1, 11.21], [-6.62, -3.82, 11.29], [-4.73, -9.61, 11.87], [-4.73, -4.09, 12.99], [-6.62, -9.29, 13.55], [-4.73, -1.61, 13.65], [-6.62, -6.8, 14.13], [-6.62, -1.34, 15.36], [-4.73, -7.06, 15.84], [-6.62, -3.84, 15.94], [-4.73, -9.56, 16.42], [-4.73, -4.11, 17.64], [-6.62, -9.29, 18.12], [-4.73, -1.61, 18.23], [-6.62, -6.8, 18.71], [-6.62, -1.34, 19.93], [-4.73, -7.06, 20.41], [-6.62, -3.84, 20.51], [-4.73, -9.56, 20.99], [-4.73, -4.11, 22.21], [-6.62, -9.29, 22.69], [-4.73, -1.61, 22.8], [-6.62, -6.8, 23.28], [-6.62, -1.34, 24.5], [-4.73, -7.06, 24.98], [-6.62, -3.84, 25.07], [-4.72, -9.55, 25.66], [-4.71, -4.14, 26.75], [-6.62, -9.31, 27.36], [-4.73, -1.62, 27.39], [-6.62, -6.83, 27.96], [-6.62, -1.39, 29.08], [-4.71, -7.19, 29.64], [-6.61, -3.94, 29.32], [-4.78, -4.91, 30.83], [-8.52, -10.39, 7.72], [-10.41, -9.37, 9.08], [-0.95, -1.71, 9.0], [-2.84, -6.8, 9.54], [-2.84, -1.33, 10.68], [-8.52, -7.1, 11.21], [-2.84, -3.82, 11.29], [-8.52, -9.61, 11.87], [-8.52, -4.09, 12.99], [-10.41, -9.29, 13.55], [-0.95, -1.61, 13.65], [-2.84, -6.8, 14.13], [-2.84, -1.34, 15.36], [-8.52, -7.06, 15.84], [-2.84, -3.84, 15.94], [-8.52, -9.56, 16.42], [-8.52, -4.11, 17.64], [-10.41, -9.29, 18.12], [-0.95, -1.61, 18.23], [-2.84, -6.8, 18.71], [-2.84, -1.34, 19.93], [-8.52, -7.06, 20.41], [-2.84, -3.84, 20.51], [-8.52, -9.56, 20.99], [-8.52, -4.11, 22.21], [-10.41, -9.29, 22.69], [-0.95, -1.61, 22.8], [-2.84, -6.8, 23.28], [-2.84, -1.34, 24.5], [-8.52, -7.06, 24.98], [-2.84, -3.83, 25.03], [-8.52, -9.55, 25.66], [-8.53, -4.14, 26.75], [-10.4, -9.27, 27.36], [-0.96, -1.63, 27.4], [-2.83, -6.78, 27.96], [-2.85, -1.33, 29.08], [-8.53, -7.16, 29.65], [-2.85, -3.89, 29.55], [-8.47, -4.88, 30.82], [-1.54, -3.37, 63.96], [-7.85, -1.18, 62.31], [-2.8, -1.19, 60.35], [-1.54, -3.36, 58.72], [-7.85, -1.19, 57.03], [-2.8, -1.18, 55.34], [-1.53, -3.37, 53.72], [-7.84, -1.18, 51.75], [-2.79, -1.19, 50.1], [-1.54, -3.37, 47.1], [-7.85, -1.19, 45.45], [-2.8, -1.19, 43.48], [-1.54, -3.36, 41.86], [-7.85, -1.19, 40.17], [-2.8, -1.18, 38.49], [-1.52, -3.36, 36.86], [-7.86, -1.15, 34.87], [-2.79, -1.2, 33.2], [-5.32, -5.55, 63.96], [-4.06, -3.36, 62.31], [-6.58, -3.37, 60.35], [-5.32, -5.55, 58.72], [-4.06, -3.37, 57.03], [-6.58, -3.36, 55.34], [-5.32, -5.55, 53.72], [-4.06, -3.36, 51.75], [-6.58, -3.37, 50.1], [-5.33, -5.55, 47.1], [-4.06, -3.37, 45.45], [-6.59, -3.37, 43.48], [-5.32, -5.55, 41.86], [-4.06, -3.37, 40.17], [-6.58, -3.36, 38.49], [-5.3, -5.55, 36.87], [-4.05, -3.33, 34.91], [-6.57, -3.3, 33.28], [-5.32, -9.91, 63.96], [-4.06, -7.73, 62.31], [-6.58, -7.73, 60.35], [-5.32, -9.91, 58.72], [-4.06, -7.73, 57.03], [-6.58, -7.73, 55.34], [-5.32, -9.91, 53.72], [-4.06, -7.72, 51.75], [-6.58, -7.73, 50.1], [-5.33, -9.91, 47.1], [-4.06, -7.73, 45.45], [-6.59, -7.73, 43.48], [-5.32, -9.91, 41.86], [-4.06, -7.73, 40.17], [-6.58, -7.73, 38.49], [-5.35, -9.9, 36.86], [-4.1, -7.78, 34.89], [-6.57, -7.71, 33.21], [-9.11, -7.73, 63.96], [-7.85, -5.54, 62.31], [-2.8, -5.55, 60.35], [-9.11, -7.73, 58.72], [-7.85, -5.55, 57.03], [-2.8, -5.54, 55.34], [-9.1, -7.73, 53.72], [-7.84, -5.54, 51.75], [-2.79, -5.55, 50.1], [-9.11, -7.73, 47.1], [-7.85, -5.55, 45.45], [-2.8, -5.55, 43.48], [-9.11, -7.73, 41.86], [-7.85, -5.55, 40.17], [-2.8, -5.54, 38.49], [-9.08, -7.73, 36.84], [-7.81, -5.57, 34.93], [-2.78, -5.61, 33.33], [-5.32, -1.19, 63.96], [-7.85, -9.91, 62.31], [-10.37, -9.91, 60.35], [-5.32, -1.18, 58.72], [-7.85, -9.91, 57.03], [-10.37, -9.91, 55.34], [-5.32, -1.19, 53.72], [-7.84, -9.91, 51.75], [-10.36, -9.91, 50.1], [-5.33, -1.19, 47.1], [-7.85, -9.91, 45.45], [-10.37, -9.91, 43.48], [-5.32, -1.18, 41.86], [-7.85, -9.91, 40.17], [-10.37, -9.91, 38.49], [-5.31, -1.18, 36.83], [-7.87, -9.91, 34.85], [-10.39, -9.91, 33.18]], "relaxed_positions_A": [[-4.73, -10.39, 7.72], [-6.62, -9.37, 9.08], [-4.73, -1.71, 9.0], [-6.63, -6.8, 9.54], [-6.63, -1.33, 10.68], [-4.73, -7.1, 11.21], [-6.62, -3.82, 11.29], [-4.73, -9.61, 11.87], [-4.73, -4.09, 12.99], [-6.62, -9.29, 13.55], [-4.73, -1.61, 13.65], [-6.62, -6.8, 14.13], [-6.62, -1.34, 15.36], [-4.73, -7.06, 15.84], [-6.62, -3.84, 15.94], [-4.73, -9.56, 16.42], [-4.73, -4.11, 17.64], [-6.62, -9.29, 18.12], [-4.73, -1.61, 18.23], [-6.62, -6.8, 18.71], [-6.62, -1.34, 19.93], [-4.73, -7.06, 20.41], [-6.62, -3.84, 20.51], [-4.73, -9.56, 20.99], [-4.73, -4.11, 22.21], [-6.62, -9.29, 22.69], [-4.73, -1.61, 22.8], [-6.62, -6.8, 23.28], [-6.62, -1.34, 24.5], [-4.73, -7.06, 24.98], [-6.62, -3.83, 25.1], [-4.72, -9.54, 25.65], [-4.72, -4.15, 26.77], [-6.63, -9.3, 27.37], [-4.72, -1.6, 27.38], [-6.63, -6.82, 27.96], [-6.62, -1.41, 29.09], [-4.71, -7.2, 29.65], [-6.61, -3.96, 29.29], [-4.8, -4.93, 30.83], [-8.52, -10.39, 7.72], [-10.41, -9.37, 9.08], [-0.95, -1.71, 9.0], [-2.84, -6.8, 9.54], [-2.84, -1.33, 10.68], [-8.52, -7.1, 11.21], [-2.84, -3.82, 11.29], [-8.52, -9.61, 11.87], [-8.52, -4.09, 12.99], [-10.41, -9.29, 13.55], [-0.95, -1.61, 13.65], [-2.84, -6.8, 14.13], [-2.84, -1.34, 15.36], [-8.52, -7.06, 15.84], [-2.84, -3.84, 15.94], [-8.52, -9.56, 16.42], [-8.52, -4.11, 17.64], [-10.41, -9.29, 18.12], [-0.95, -1.61, 18.23], [-2.84, -6.8, 18.71], [-2.84, -1.34, 19.93], [-8.52, -7.06, 20.41], [-2.84, -3.84, 20.51], [-8.52, -9.56, 20.99], [-8.52, -4.11, 22.21], [-10.41, -9.29, 22.69], [-0.95, -1.61, 22.8], [-2.84, -6.8, 23.28], [-2.84, -1.34, 24.5], [-8.52, -7.06, 24.98], [-2.84, -3.83, 25.06], [-8.52, -9.54, 25.65], [-8.53, -4.16, 26.76], [-10.41, -9.27, 27.37], [-0.95, -1.61, 27.39], [-2.84, -6.78, 27.94], [-2.85, -1.32, 29.08], [-8.54, -7.18, 29.67], [-2.85, -3.91, 29.54], [-8.46, -4.88, 30.81], [-1.52, -3.36, 63.95], [-7.83, -1.18, 62.3], [-2.78, -1.18, 60.34], [-1.52, -3.36, 58.71], [-7.83, -1.18, 57.02], [-2.78, -1.18, 55.33], [-1.51, -3.36, 53.71], [-7.82, -1.18, 51.74], [-2.77, -1.18, 50.09], [-1.52, -3.36, 47.09], [-7.83, -1.18, 45.44], [-2.78, -1.18, 43.47], [-1.52, -3.36, 41.85], [-7.83, -1.18, 40.17], [-2.78, -1.18, 38.48], [-1.52, -3.36, 36.85], [-7.84, -1.16, 34.86], [-2.8, -1.19, 33.19], [-5.3, -5.54, 63.95], [-4.04, -3.36, 62.3], [-6.56, -3.36, 60.34], [-5.31, -5.54, 58.71], [-4.04, -3.36, 57.02], [-6.56, -3.36, 55.33], [-5.3, -5.54, 53.71], [-4.04, -3.36, 51.74], [-6.56, -3.36, 50.09], [-5.31, -5.54, 47.09], [-4.04, -3.36, 45.44], [-6.57, -3.36, 43.47], [-5.31, -5.54, 41.85], [-4.04, -3.36, 40.17], [-6.56, -3.36, 38.48], [-5.3, -5.54, 36.86], [-4.05, -3.32, 34.9], [-6.57, -3.31, 33.26], [-5.3, -9.91, 63.95], [-4.04, -7.72, 62.3], [-6.56, -7.72, 60.34], [-5.31, -9.9, 58.71], [-4.04, -7.73, 57.02], [-6.56, -7.72, 55.33], [-5.3, -9.91, 53.71], [-4.04, -7.72, 51.74], [-6.56, -7.73, 50.09], [-5.31, -9.91, 47.09], [-4.04, -7.72, 45.44], [-6.57, -7.73, 43.47], [-5.31, -9.9, 41.85], [-4.04, -7.73, 40.17], [-6.56, -7.72, 38.48], [-5.34, -9.9, 36.86], [-4.1, -7.77, 34.88], [-6.58, -7.71, 33.19], [-9.09, -7.73, 63.95], [-7.83, -5.54, 62.3], [-2.78, -5.54, 60.34], [-9.09, -7.72, 58.71], [-7.83, -5.54, 57.02], [-2.78, -5.54, 55.33], [-9.09, -7.73, 53.71], [-7.82, -5.54, 51.74], [-2.77, -5.55, 50.09], [-9.09, -7.72, 47.09], [-7.83, -5.54, 45.44], [-2.78, -5.54, 43.47], [-9.09, -7.72, 41.85], [-7.83, -5.54, 40.17], [-2.78, -5.54, 38.48], [-9.09, -7.73, 36.83], [-7.81, -5.57, 34.92], [-2.78, -5.6, 33.29], [-5.3, -1.18, 63.95], [-7.83, -9.9, 62.3], [-10.35, -9.91, 60.34], [-5.31, -1.18, 58.71], [-7.83, -9.91, 57.02], [-10.35, -9.9, 55.33], [-5.3, -1.18, 53.71], [-7.82, -9.9, 51.74], [-10.34, -9.91, 50.09], [-5.31, -1.18, 47.09], [-7.83, -9.91, 45.44], [-10.35, -9.91, 43.47], [-5.31, -1.18, 41.85], [-7.83, -9.91, 40.17], [-10.35, -9.9, 38.48], [-5.31, -1.17, 36.83], [-7.85, -9.9, 34.84], [-10.39, -9.9, 33.19]], "largest_force_eV_per_A": 0.049}, "notes_on_the_results": {"warnings": ["The calculated cell of GeSe differs in shape from its measured one by over 5%, so the fit and the strains may not be the real crystal's."]}, "run_times": ["structure search with the learned potential PET-MAD and D3 (170 atoms): 325 s on 16 vCPUs (AMD EPYC).", "r²SCAN+rVV10 potentials and edges of a bulk crystal in our DFT code, 2 runs (8 to 9 atoms): 7 to 9 s each on 16 vCPUs (AMD EPYC).", "HSE06 band edges of a bulk crystal in our DFT code, 2 runs (8 to 9 atoms): 10 to 17 s each on 16 vCPUs (AMD EPYC).", "r²SCAN+rVV10 relaxation of a slab in our DFT code, 3 runs (80 to 170 atoms): 137 to 870 s each on 16 vCPUs (Intel Xeon).", "r²SCAN+rVV10 single point of a slab in our DFT code, 3 runs (80 to 170 atoms): 141 to 741 s each on 16 vCPUs (Intel Xeon)."]}